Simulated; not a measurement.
{"formula": "LiYW2O8", "space_group": "P2/c", "property": "lattice thermal conductivity", "of": {"temperature_K": 300}, "method": {"name": "the phonons' Boltzmann equation with three-phonon, four-phonon and isotope scattering, and wave-like tunnelling between branches, on forces from r²SCAN", "program": "The DFT code, phono3py 4.13 and FourPhonon 1.3, with our own scripts for the force constants", "known_error": "In our test of r²SCAN near 300 K on 7 crystals with such strongly damped phonons, it was typically a factor of 1.4 from the measured value, and mostly too low."}, "notes": ["The crystal is taken as perfectly ordered, and any mixing of its elements on one kind of site, as in a solid solution, would usually lower the conductivity, and greatly if their masses differ widely.", "The conductivity is a mean over directions, for the perfect lattice as it is at 0 K, whether or not that survives to this temperature.", "The force constants were fitted to the forces in 70 randomly displaced supercells, with Born charges found by perturbation theory with r²SCAN.", "The strongest bonds set the cubic forces' share, which says little of a loosely held atom.", "The carriers' medians are weighted by the heat that each mode carries, and that of the free path needn't be the product of the other two. These medians follow whichever modes still carry the heat, so more scattering can raise them.", "The carriers' speed along a direction is only its part that way, and the figures that name no direction are of the mean.", "Branches are counted from the lowest at each wavevector.", "The phonons' mesh has 315 wavevectors, and a listed mode's share of the heat is that of all its equivalent wavevectors together. The modes nearest Γ also stand for the longer waves that the mesh misses, so their shares, and those of the lowest frequencies, depend on the mesh.", "Tunnelling between branches is in the conductivity, and is left out of the shares of the heat and of the medians.", "An element's sites are numbered in the order in which the structure lists them.", "Wavevectors q are in the reciprocal axes of the conventional cell.", "The values leave out spin–orbit coupling.", "The remaining notes are on the crystal's structure and ground state.", "In a wide-gap oxide of Ti, V, Nb, Ta, Mo or W, the gap in r²SCAN is typically 0 to 15% below the measured edge of absorption, by our tests."], "caution": "Some of these results are doubtful; see the notes after them.", "values": {"conductivity_W_per_m_K": 1.9, "conductivity_by_axis_W_per_m_K": {"a": 2.6, "b": 1.3, "c": 1.9}, "principal_conductivities_W_per_m_K": [1.3, 1.8, 2.6], "isotopically_pure_conductivity_W_per_m_K": 1.9, "conductivity_in_100_nm_grains_W_per_m_K": 1.7, "conductivity_by_axis_within_one_100_nm_grain_W_per_m_K": {"a": 2.3, "b": 1.2, "c": 1.8}, "frequency_below_which_heat_is_carried_in_100_nm_grains_cm-1": {"50%": 66, "90%": 418}, "percent_of_heat_by_the_lowest_three_branches_in_100_nm_grains": 40, "lattice_thermal_diffusivity_mm2_per_s": 0.74, "isochoric_heat_capacity_MJ_per_m3_K": 2.52, "heat_carriers": {"median_free_path_nm": 5.0, "median_speed_km_per_s": 2.1, "median_lifetime_ps": 2.6, "percent_of_heat_capacity_that_carries_half_the_heat": 2.4}, "heat_carriers_along_the_best_direction": {"median_speed_km_per_s": 1.9, "median_lifetime_ps": 3.3, "percent_of_heat_capacity_that_carries_half_the_heat": 1.0}, "heat_carriers_along_the_worst_direction": {"median_speed_km_per_s": 1.3, "median_lifetime_ps": 3.2, "percent_of_heat_capacity_that_carries_half_the_heat": 0.77}, "frequency_below_which_heat_is_carried_cm-1": {"50%": 59, "90%": 370}, "percent_of_heat_by_frequency_cm-1": {"0 to 100": 70, "100 to 200": 13, "200 to 300": 5, "300 to 400": 3, "400 to 500": 2, "500 to 600": 1, "600 to 700": 1, "700 to 800": 1, "over 800": 4}, "percent_of_heat_by_branch": {"1": 13, "2": 21, "3": 10, "4": 12, "5": 7, "6": 4, "7 to 72": 33}, "modes_that_carry_the_most_heat": [{"branch": 2, "at": "q = (0, 1/7, 0)", "equivalent_wavevectors": 2, "frequency_cm-1": 25, "speed_km_per_s": 2.9, "lifetime_ps": 25, "percent_of_heat": 2.8}, {"branch": 2, "at": "q = (1/9, 0, 0)", "equivalent_wavevectors": 2, "frequency_cm-1": 24, "speed_km_per_s": 2.9, "lifetime_ps": 26, "percent_of_heat": 2.6}, {"branch": 4, "at": "q = (1/9, 0, −1/5)", "equivalent_wavevectors": 2, "frequency_cm-1": 43, "speed_km_per_s": 5.0, "lifetime_ps": 7.1, "percent_of_heat": 2.0}, {"branch": 4, "at": "q = (1/9, 0, 0)", "equivalent_wavevectors": 2, "frequency_cm-1": 44, "speed_km_per_s": 4.6, "lifetime_ps": 7.4, "percent_of_heat": 1.9}, {"branch": 2, "at": "q = (1/9, 1/7, −1/5)", "equivalent_wavevectors": 4, "frequency_cm-1": 33, "speed_km_per_s": 2.7, "lifetime_ps": 12, "percent_of_heat": 1.8}, {"branch": 1, "at": "q = (0, 1/7, 1/5)", "equivalent_wavevectors": 4, "frequency_cm-1": 20, "speed_km_per_s": 2.9, "lifetime_ps": 9.7, "percent_of_heat": 1.7}, {"branch": 1, "at": "q = (1/9, 0, −1/5)", "equivalent_wavevectors": 2, "frequency_cm-1": 18, "speed_km_per_s": 2.7, "lifetime_ps": 18, "percent_of_heat": 1.5}, {"branch": 4, "at": "q = (1/9, 1/7, −1/5)", "equivalent_wavevectors": 4, "frequency_cm-1": 52, "speed_km_per_s": 4.0, "lifetime_ps": 4.3, "percent_of_heat": 1.4}], "heat_capacity_weighted_anharmonic_linewidth_percent_of_frequency": 4.1, "cubic_forces_at_classical_thermal_displacements_percent_of_harmonic": 15, "four_phonon_percent_of_heat_carrying_phonons_scattering": 10, "tunnelling_percent_of_conductivity": 24}, "structure": {"cell": {"a": 4.973, "b": 5.891, "c": 10.895, "beta": 113.89}, "sites": [["Li", "2e", 0, 0.2466, 0.25], ["Y", "2f", 0.5, 0.8113, 0.25], ["W", "4g", 0.266, 0.3204, 0.018], ["O", "4g", 0.1489, 0.3923, 0.5954], ["O", "4g", 0.2256, 0.1309, 0.1363], ["O", "4g", 0.2861, 0.1334, 0.893], ["O", "4g", 0.3515, 0.4132, 0.387]], "relaxed_in": "r²SCAN", "starting_structure": "a calculated one from the Materials Project"}, "ground_state": {"method": "r²SCAN", "program": "dft", "energy_above_hull_meV_per_atom": 0, "magnetic_order": "none"}, "notes_on_the_results": {"notes": ["The direction of the lowest principal value lies along b.", "The conductivity would be 10% higher without four-phonon scattering, and 2% lower in the relaxation-time approximation.", "Our own correction for the longest sound waves, which phono3py's mesh samples poorly, gives 8% of the conductivity.", "The grains' walls are taken to scatter every phonon. The conductivity in grains includes 0.46 W/(m K) of tunnelling, which was calculated again with the walls' scattering added to the modes' widths. The values by axis within one grain include tunnelling.", "Tunnelling isn't calculated again for the mean values without four-phonon scattering and with one isotope of each element, but is held at 0.45 W/(m K).", "By the fitted force constants, the lowest optical mode at Γ is 31 cm⁻¹, with 53% of its kinetic energy on W, 35% on O (15% on O4 and 14% on O3) and 11% on Y; and the lowest mode of the waves that double the cell, at q = (0, 1/2, 0), is 9 cm⁻¹, with 62% of its kinetic energy on W, 23% on O (12% on O4) and 12% on Y. Under 40 cm⁻¹ the fit can be off by tens of cm⁻¹, and can hide a weak instability. A mode can be low because its atoms are heavy, so these shares needn't show which atom is held most loosely. But a separate calculation by frozen waves gave 22 cm⁻¹ for the lowest mode of the waves that double the cell. So at least one of the two calculations is off there, and the conductivity may be too.", "At 300 K its phonons are strongly damped. Heat then also shifts their frequencies, which is left out, and can change the value by a third or more.", "A separate calculation of its harmonic spectrum, by frozen waves, found no imaginary mode at its own wavevectors."]}, "run_times": {"this_property": ["Drawing of randomly displaced supercells: 3 s on 4 vCPUs (AMD EPYC).", "r²SCAN single point, 74 runs: from 9 s (72 atoms, 2×2×2 k-mesh) to 27 s (120 atoms, 6 k-points) on 16 vCPUs (AMD EPYC), summing to 19 min.", "r²SCAN DFPT permittivity and Born charges with their ground state (24 atoms, 36 k-points, further k-points of its own for the field's response): 14 s on 16 vCPUs (AMD EPYC).", "phono3py and FourPhonon, phonon Boltzmann transport with three-phonon scattering and randomly sampled four-phonon processes, after a fit of force constants to given forces (24 atoms, 315 three-phonon q-points): 10 min on 16 vCPUs (AMD EPYC).", "Together these used 7.9 vCPU-hours."]}}